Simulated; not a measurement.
{"formula": "RbCu3O2", "space_group": "P-3m1", "property": "band gap", "method": {"name": "HSE06, without phonons or spin–orbit coupling, but for the values that name the coupling", "program": "dft", "known_error": "In our tests on 80 compounds of Cu or Ag, HSE06 missed the measured gap by 0.35 eV on average, and was usually too narrow."}, "notes": ["HSE06's band edges were sought on its k-mesh, at points where the ground state's bands lie at or near their edges, and where its own levels pointed to a narrower gap. So a place that symmetry doesn't fix is usually taken from those bands, and is only rough.", "Coordinates of k are in the reciprocal axes of the conventional cell.", "The remaining notes are on the crystal's structure and ground state.", "r²SCAN binds monovalent Cu in oxides too weakly against divalent Cu and the metal, by about 0.1 eV for each Cu atom in our test against measurement. So it makes Cu₂O unstable against CuO and Cu, though the real one is stable."], "values": {"band_gap_eV": 2.75, "gap_type": "indirect", "valence_top_at": "A", "conduction_bottom_at": "near k = (0, 0, 0.17)", "least_direct_gap_eV": 2.82, "least_direct_gap_at": "near k = (0, 0, 0.2)", "band_gap_with_spin_orbit_eV": 2.73}, "structure": {"cell": {"a": 5.062, "c": 5.26}, "sites": [["Rb", "1a", 0, 0, 0], ["Cu", "3f", 0.5, 0, 0.5], ["O", "2d", "1/3", "2/3", 0.289]], "relaxed_in": "r²SCAN", "starting_structure": "a calculated one, made by putting other elements into a structure from the Materials Project or the Crystallography Open Database and relaxing it with the learned potential PET-OMat"}, "ground_state": {"method": "r²SCAN", "program": "dft", "energy_above_hull_meV_per_atom": 11, "band_gap_eV": 1.62, "magnetic_order": "none"}, "notes_on_the_results": {"notes": ["The gap with spin–orbit coupling is HSE06's, less the 0.02 eV that the coupling takes from the gap in r²SCAN on this structure."]}, "run_times": {"this_property": ["HSE06 single point with band energies (6 atoms, 5×5×5 k-mesh, bands at 5 k-points): 22 s on 16 vCPUs (Intel Xeon).", "r²SCAN+SOC single point with band energies (6 atoms, 5×5×5 k-mesh, with a search for the band edges over many further k-points): 9 s on 16 vCPUs (Intel Xeon).", "Together these used 8.3 vCPU-minutes.", "Of these, the runs added for a study of the band edges with spin–orbit coupling (methods run: r²SCAN+SOC) used 2.4 vCPU-minutes.", "A calculation may also rest on runs that weren't added for it."]}}